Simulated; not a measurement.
{"formula": "BaPdCm2O5", "space_group": "P4/mbm", "property": "refractive index and optical absorption", "method": {"name": "r²SCAN by independent particles, moved to HSE06's gap, without excitons, local fields, phonons or spin–orbit coupling", "program": "dft", "known_error": "We have no test on magnets, and in our tests on 54 other crystals with direct gaps over 1.2 eV, it missed the refractive index measured below the gap by 3% on average."}, "notes": ["In a magnet one shift for all transitions is crude, and those within an ion's own shell, which colour many such crystals, are missing. If p, d or f levels of Cm form a band edge, spin–orbit coupling mixes them, which can brighten a weak or forbidden transition, though not one that parity forbids. r²SCAN misplaces the f levels of Cm, so the transitions from or to them are unreliable.", "Spin–orbit coupling, which is left out, narrows the band gap by an estimated 0.26 eV, and may move the onsets by as much.", "The onsets share the error of HSE06's gap. We have no test on such magnets, and in our tests on four magnetic dioxides of actinides HSE06 missed the measured gap by 0.3 eV on average.", "The remaining notes are on the crystal's structure and ground state.", "Nearly all the compounds of Cm from which the hull is built are copies of like elements' compounds, so a missing competing phase is likelier than usual.", "The gap in r²SCAN is typically 20 to 30% too narrow, by our tests.", "With spin–orbit coupling a gap in r²SCAN is usually too narrow, so it needn't be nearer the real one than the gap without.", "r²SCAN can choose the wrong magnetic order, or give one to a crystal that really has none."], "caution": "The crystal's structure or ground state is in some doubt; see the notes after the results.", "structure": {"cell": {"a": 6.699, "c": 5.918}, "sites": [["Ba", "2a", 0, 0, 0], ["Pd", "2d", 0, 0.5, 0], ["Cm", "4h", 0.1734, 0.6734, 0.5], ["O", "2b", 0, 0, 0.5], ["O", "8k", 0.3579, 0.8579, 0.2508]], "relaxed_in": "r²SCAN", "starting_structure": "a guess, made by putting other elements into another crystal's structure, with its cell estimated from like compounds, by learned potentials and a fit to DFT's volumes"}, "values": {"refractive_index_at_long_wavelengths": 2.26, "electronic_permittivity": 5.1, "refractive_index_at_589_nm": 2.33, "refractive_index_at_589_nm_by_polarisation": {"across c": 2.3, "along c": 2.38}, "birefringence_at_long_wavelengths": 0.063, "birefringence_at_589_nm": 0.08, "abbe_number": 23, "onset_of_direct_absorption_at_1_per_μm_eV": 3.98, "onset_above_band_gap_eV": 0.31, "onset_of_direct_absorption_at_10_per_μm_eV": 4.08, "direct_absorption_at_589_nm_per_μm": 0, "efficiency_of_an_ideal_solar_cell_0.5_μm_thick_by_direct_absorption_percent": 0.1}, "ground_state": {"method": "r²SCAN", "program": "dft", "energy_above_hull_meV_per_atom": 0, "magnetic_order": "antiferromagnetic"}, "notes_on_the_results": {"notes": ["Every transition is moved up by 1.53 eV, which makes the least direct gap 3.78 eV, as in HSE06. The band gap in HSE06 is 3.67 eV, and without phonons nothing is absorbed between the two.", "The transition across r²SCAN's least direct gap is weak: its Kane energy 2|p|²/m is 0.01 eV, as a mean over polarisations (0.02 across c and 0.00 along c). Several states lie at each end, and the Kane energy is summed over those at one end. The first transition at that point whose mean Kane energy is 1 eV or more lies 1.46 eV higher.", "The polarisations' onsets lie close together: their spread, from where one reaches 1 per μm to where all do, is 0.01 eV.", "Up to 11 eV, the mean ε₂, smoothed by 0.1 eV, has peaks of 3.7 at 4.7 eV, 6.3 at 6.7 eV and 6.4 at 7.5 eV.", "The remaining notes are on the crystal's structure and ground state.", "The ground state's band edges weren't searched for again with spin–orbit coupling, so its gap with that may be too wide."]}, "run_times": {"this_property": ["HSE06 single point with band energies (36 atoms, 18 k-points, bands at 5 k-points, spin-polarised): 6.8 min on 32 vCPUs (Intel Xeon).", "r²SCAN single point with independent-particle optics, 2 runs (36 atoms, 72 k-points, spin-polarised): 2.0 min (1 k-point for the optics, 188 empty bands) and 45 min (248 empty bands, k·p interpolation between the k-points) on 16 vCPUs (Intel Xeon).", "Together these used 16 vCPU-hours."]}}